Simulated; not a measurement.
{"series": "Mo(acac)* → Mo* + acac* (acac is acetylacetonate, C5H7O2), on the clean faces of conductors", "what_changes": "the face", "about": "These values are gathered from the members' own records, and the series may have further members that aren't given here. A pair of members is compared in the methods that have both. The methods disagree on it if two put it in opposite orders, each by more than any stated margin, and it's otherwise too close to tell if one is within that margin. Signs are counted likewise. A percentage is null where the mean size is within the margin. Agreement between methods doesn't show that they're right.", "quantities": [{"quantity": "the reaction's energy, in eV", "methods_and_checks": ["Plane-wave PAW DFT. rev-vdW-DF2 made the structures and vibrations, from starts that learned potentials proposed, and r²SCAN+rVV10, optB88-vdW and RPBE are single points on those structures. optB88-vdW is close kin to rev-vdW-DF2, so their agreement shows little, and RPBE has no dispersion, so it binds large fragments too weakly. A star marks what is adsorbed. Each fragment is alone in its cell on a clean face, where a film that grows is crowded and rough. Energies are electronic, with no zero-point energy unless they say so. Against 9 binding energies of H, O and small molecules on Ru, Rh and Ir, derived from measurements, the mean absolute error was 0.33 eV (29% of the mean size) in rev-vdW-DF2, 0.49 (43%) in r²SCAN+rVV10, 0.33 (29%) in optB88-vdW and 0.29 (25%) in RPBE. In rev-vdW-DF2, all of them were too strong. RPBE's error is mostly that of NH₃ and two alkanes, which it binds too weakly or not at all. In rev-vdW-DF2, 7 differences between them of over 0.2 eV (0.61 on average) were 25% off, and 100% had the right sign. So rev-vdW-DF2 missed our pass mark (0.2 eV and 25%, with differences under 50% off and 85% right in sign). Trends between faces are barely tested. No measured case had a halogen, a precursor or a large ligand, or was on Mo or a compound. In all 26 whole reactions that were checked against tabulated enthalpies (of metal halides, carbonyls and RuO₄), all four methods put the way from the gaseous precursor to the film too far uphill, by a mean 1.6 to 1.9 eV a molecule (47% to 57% of the mean size). Their spread doesn't show this error, and how it's shared among the steps is unknown."], "members": [{"member": "Mo(110)", "rev-vdW-DF2": -0.16, "r²SCAN+rVV10": -0.18, "optB88-vdW": -0.21, "RPBE": -0.06}, {"member": "Mo(111)", "rev-vdW-DF2": -0.07, "r²SCAN+rVV10": -0.05, "optB88-vdW": -0.13, "RPBE": -0.11}, {"member": "Mo(321)", "rev-vdW-DF2": -0.03, "r²SCAN+rVV10": 0.05, "optB88-vdW": -0.02, "RPBE": -0.22}], "agreement": {"margin": 0.05, "all methods but RPBE": {"on_each_member's_sign": {"agree": 1, "disagree": 0, "too_close_to_tell": 2}, "on_each_pair's_order": {"agree": 2, "disagree": 0, "too_close_to_tell": 1}}, "all methods": {"on_each_member's_sign": {"agree": 1, "disagree": 0, "too_close_to_tell": 2}, "on_each_pair's_order": {"agree": 0, "disagree": 2, "too_close_to_tell": 1}}, "r²SCAN+rVV10 against rev-vdW-DF2": {"on_each_member's_sign": {"agree": 1, "disagree": 0, "too_close_to_tell": 2}, "on_each_pair's_order": {"agree": 2, "disagree": 0, "too_close_to_tell": 1}, "mean_difference": 0.0267, "mean_absolute_difference_as_percent_of_the_mean_size": 46.2, "mean_absolute_difference_in_changes_between_members_as_percent_of_their_mean_size": 76.9}, "optB88-vdW against rev-vdW-DF2": {"on_each_member's_sign": {"agree": 2, "disagree": 0, "too_close_to_tell": 1}, "on_each_pair's_order": {"agree": 2, "disagree": 0, "too_close_to_tell": 1}, "mean_difference": -0.0333, "mean_absolute_difference_as_percent_of_the_mean_size": 46.2, "mean_absolute_difference_in_changes_between_members_as_percent_of_their_mean_size": 53.8}, "RPBE against rev-vdW-DF2": {"on_each_member's_sign": {"agree": 2, "disagree": 0, "too_close_to_tell": 1}, "on_each_pair's_order": {"agree": 0, "disagree": 1, "too_close_to_tell": 2}, "mean_difference": -0.0433, "mean_absolute_difference_as_percent_of_the_mean_size": 126.9, "mean_absolute_difference_in_changes_between_members_as_percent_of_their_mean_size": 223.1}}}, {"quantity": "the barrier, as the rise from the reactants to the highest of them, the top and the products, in eV", "methods_and_checks": ["Plane-wave PAW DFT. rev-vdW-DF2 made the structures and vibrations, from starts that learned potentials proposed, and r²SCAN+rVV10, optB88-vdW and RPBE are single points on those structures. optB88-vdW is close kin to rev-vdW-DF2, so their agreement shows little, and RPBE has no dispersion, so it binds large fragments too weakly. A star marks what is adsorbed. Each fragment is alone in its cell on a clean face, where a film that grows is crowded and rough. Energies are electronic, with no zero-point energy unless they say so. Against 15 barriers of small molecules on Ru, Rh, Ir and NiAl, derived from measurements (three are those of functionals that match molecular beams, one of them RPBE), the mean absolute error was 0.41 eV (46% of the mean size) in rev-vdW-DF2, 0.50 (55%) in r²SCAN+rVV10, 0.35 (39%) in optB88-vdW and 0.16 (18%) in RPBE. On average rev-vdW-DF2 put the 7 from the gas 0.56 eV (77%) too low, the 5 splittings on the surface 0.29 eV (31%) too low and the 3 recombinations 0.28 eV (22%) too high. In rev-vdW-DF2, 29 differences between them of over 0.2 eV (0.87 on average) were 58% off, and 86% had the right sign. So rev-vdW-DF2 missed our pass mark (0.2 eV and 25%, with differences under 50% off and 85% right in sign). RPBE met it. Trends between faces are barely tested. No measured case had a halogen, a precursor or a large ligand, or was on Mo or a silicide. In all 26 whole reactions that were checked against tabulated enthalpies (of metal halides, carbonyls and RuO₄), all four methods put the way from the gaseous precursor to the film too far uphill, by a mean 1.6 to 1.9 eV a molecule (47% to 57% of the mean size). Their spread doesn't show this error, and how it's shared among the steps is unknown."], "members": [{"member": "Mo(110)", "rev-vdW-DF2": 0.56, "r²SCAN+rVV10": 0.56, "optB88-vdW": 0.52, "RPBE": 0.73}, {"member": "Mo(111)", "note": "The saddle's mode hardly changes the reacting Mo–C distance, so it's mainly another motion, such as a turn, a slide or an approach to the slab. ", "rev-vdW-DF2": 0.95, "r²SCAN+rVV10": 0.96, "optB88-vdW": 0.89, "RPBE": 0.9}, {"member": "Mo(321)", "rev-vdW-DF2": 0.51, "r²SCAN+rVV10": 0.62, "optB88-vdW": 0.39, "RPBE": 0.06}], "agreement": {"margin": 0.05, "all methods but RPBE": {"on_each_member's_sign": {"agree": 3, "disagree": 0}, "on_each_pair's_order": {"agree": 2, "disagree": 1}}, "all methods": {"on_each_member's_sign": {"agree": 3, "disagree": 0}, "on_each_pair's_order": {"agree": 2, "disagree": 1}}, "r²SCAN+rVV10 against rev-vdW-DF2": {"on_each_member's_sign": {"agree": 3, "disagree": 0}, "on_each_pair's_order": {"agree": 2, "disagree": 0, "too_close_to_tell": 1}, "mean_difference": 0.04, "mean_absolute_difference_as_percent_of_the_mean_size": 5.9, "mean_absolute_difference_in_changes_between_members_as_percent_of_their_mean_size": 25.0}, "optB88-vdW against rev-vdW-DF2": {"on_each_member's_sign": {"agree": 3, "disagree": 0}, "on_each_pair's_order": {"agree": 2, "disagree": 0, "too_close_to_tell": 1}, "mean_difference": -0.0733, "mean_absolute_difference_as_percent_of_the_mean_size": 10.9, "mean_absolute_difference_in_changes_between_members_as_percent_of_their_mean_size": 18.2}, "RPBE against rev-vdW-DF2": {"on_each_member's_sign": {"agree": 3, "disagree": 0}, "on_each_pair's_order": {"agree": 2, "disagree": 0, "too_close_to_tell": 1}, "mean_difference": -0.11, "mean_absolute_difference_as_percent_of_the_mean_size": 33.2, "mean_absolute_difference_in_changes_between_members_as_percent_of_their_mean_size": 140.9}}}]}